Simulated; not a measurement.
{"formula": "Cu2Au8In", "space_group": "C2/m", "property": "Bader charges", "method": {"name": "r²SCAN, with Bader's analysis of the density", "program": "our DFT code", "known_error": "In our tests on over 100 crystals, our DFT code's and VASP's mean charges of an element differed by 0.01 e in the median, and by about 0.3 e at most, in perchlorates, where our DFT code's match a calculation with all the electrons."}, "notes": ["Sites are numbered by element in the order of the structure's list, and are given only where an element's atoms differ by 0.05 e or more.", "A Bader charge is not an oxidation state: in a salt it's usually smaller, and in an alloy it also counts how the atoms share the space.", "Our own script averages the atoms' charges, and gives any maximum of the density on a bond between two like atoms of a non-metal or metalloid to those atoms.", "Electrons between the atoms, as in an electride, count as an atom's unless the density has a maximum there.", "The values leave out spin–orbit coupling."], "structure": {"cell": {"a": 14.368, "b": 4.139, "c": 6.573, "beta": 108.61}, "sites": [["Cu", "4i", 0.2771, 0, 0.3564], ["Au", "4i", 0.1051, 0, 0.4647], ["Au", "4i", 0.1816, 0, 0.9239], ["Au", "4i", 0.35, 0, 0.7858], ["Au", "4i", 0.4534, 0, 0.2759], ["In", "2a", 0, 0, 0]], "relaxed_in": "r²SCAN", "starting_structure": "a calculated one from the Alexandria database"}, "values": {"mean_charges_e": {"Cu": 0.41, "Au": -0.22, "In": 0.96}, "charges_of_unlike_sites_e": {"Au1": -0.22, "Au2": -0.19, "Au3": -0.27, "Au4": -0.2}, "mean_basin_volumes_Å3": {"Cu": 11.2, "Au": 18.5, "In": 15.1}}, "ground_state": {"method": "r²SCAN", "program": "our DFT code", "energy_above_hull_meV_per_atom": 13, "magnetic_order": "none"}, "run_times": {"this_property": ["Our DFT code, r²SCAN single point with Bader charges (11 atoms, 512 k-points): 22 s on 16 vCPUs (AMD EPYC)."]}}